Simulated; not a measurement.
{"formula": "TlScIn2Br6", "space_group": "R-3", "property": "spin–orbit splittings at the band edges", "method": {"name": "r²SCAN with spin–orbit coupling", "program": "dft", "known_error": "In our tests on 11 semiconductors with no atom heavier than tellurium, r²SCAN's split-off energies were typically 5% under the measured ones (in Carrier and Wei, arXiv:cond-mat/0403409), while its gaps are usually too narrow, and its spin splittings have had only one test against measurement (Sakano et al., arXiv:1205.3005)."}, "notes": ["The bands, and so the gap, were made self-consistent with spin–orbit coupling, with no atom moved.", "The crystal has an inversion, which with time reversal keeps every level twofold, so no band's spins are split.", "Coordinates of k are in the reciprocal axes of the conventional cell.", "The remaining notes are on the crystal's structure and ground state.", "The gap of a halide in r²SCAN+rVV10 is typically 25 to 35% too narrow, by our tests."], "caution": "The crystal's structure or ground state is in some doubt; see the notes after the results.", "values": {"r²SCAN_gap_without_the_coupling_eV": 2.77, "r²SCAN_gap_with_the_coupling_eV": 2.67, "valence_top_at": "near k = (0, 0, 0.62)", "conduction_bottom_at": "zone-boundary point k = (0, 0, 1.5)", "valence_spin_splitting_meV": 0, "valence_spin_splitting_coefficient_α_eV_Å": 0, "conduction_spin_splitting_meV": 0, "conduction_spin_splitting_coefficient_α_eV_Å": 0}, "structure": {"cell": {"a": 8.406, "c": 16.696}, "sites": [["Tl", "3a", 0, 0, 0], ["Sc", "3b", 0, 0, 0.5], ["In", "6c", 0, 0, 0.2636], ["Br", "18f", 0.0349, 0.2706, 0.5923]], "relaxed_in": "r²SCAN+rVV10", "starting_structure": "a calculated one from the Alexandria database"}, "ground_state": {"method": "r²SCAN+rVV10", "program": "dft", "energy_above_hull_meV_per_atom": 39, "magnetic_order": "none"}, "notes_on_the_results": {"notes": ["Without the coupling, the conduction edge at the zone-boundary point k = (0, 0, 1.5) has three levels within 245 meV. With it, the second pair of levels there lies 274 meV higher than the first, and the third 357 meV higher. The closest fit to one threefold level has a split-off energy of 209 meV. That doesn't count as a value, since without the coupling another level lies 646 meV higher, and the coupling here may be strong enough to mingle the two.", "Without the coupling, the valence edge isn't a threefold level that lies clear of the other bands, so it gets no split-off energy.", "The remaining notes are on the crystal's structure and ground state.", "The crystal's relaxation moved far from the starting structure.", "The crystal's relaxation began in space group R3 with 10 atoms in the primitive cell, and ended within 0.03 Å of the higher symmetry of space group R-3."]}, "run_times": {"this_property": ["r²SCAN single point, 2 runs (10 atoms): 9 s (3×3×3 k-mesh) and 18 s (5×5×5 k-mesh) on 4 vCPUs (Intel Xeon).", "r²SCAN single point with band energies, 2 runs (10 atoms, 3×3×3 k-mesh): 10 s (bands at 10 k-points) and 27 s (bands at 48 k-points) on 4 vCPUs.", "r²SCAN+SOC single point with band energies (10 atoms, 3×3×3 k-mesh, with a search for the band edges over many further k-points): 10 s on 16 vCPUs (Intel Xeon).", "Together these used 6.9 vCPU-minutes."]}}